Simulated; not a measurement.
{"step": "NbBr5* → NbBr4* + Br*", "covered_by": "H*, 15 in the cell, or 9.8 a nm²", "face": "NbSi₂(10-12)", "about": "Part of a network of reactions for the thermal atomic layer deposition of NbSi2 on itself. The slab was cut from the crystal at rev-vdW-DF2's lattice (a = 4.810, c = 6.607 Å), and is 7.6 Å thick, with its lowest 52% of atoms held and Si outermost. In rev-vdW-DF2 it had the lowest surface energy, by only 1 to 3%, of 24 endings of 6 low-index faces that aren't polar, each in its smallest cell, at chemical potentials midway between those of the film's equilibria with its two neighbouring solids. In rev-vdW-DF2's tests of this slab with Cl, CO and an adatom, a finer k-mesh than the energies' moved an energy of adsorption by up to 0.006 eV (0.5%), a wider cell (where the site was the same) by 0.01 eV (1.0%), and more held layers by 0.03 eV (2.5%), where the percentages are of those energies' mean size.", "method": "Plane-wave PAW DFT in our DFT code. rev-vdW-DF2 made the structures and vibrations, from starts that learned potentials proposed, and r²SCAN+rVV10, optB88-vdW and RPBE are single points on those structures. optB88-vdW is close kin to rev-vdW-DF2, so their agreement shows little. RPBE has no dispersion, so it binds large fragments too weakly, to the slab and to each other. A star marks what is adsorbed. Energies are electronic, with no zero-point energy unless they say so. PET-MAD ran with D3 dispersion. The slab is Nb27Si60, with its lowest 45 atoms held, in a cell of 1.53 nm² by 25 Å, with a dipole correction. Its k-mesh is 2×2 shifted for structures and 3×3 shifted for energies, which are extrapolated from a Gaussian smearing of 0.2 eV. Each energy had a search for lower electronic states. rev-vdW-DF2's also tested for a magnet, and the other methods have spin only where it found one. In a bond or a structure the slab's atoms are marked (s) and the layer's (l), and z is from the slab's highest atom under the layer alone. Atoms count as bonded within 1.22 times the sum of their covalent radii plus 0.1 Å, and hollows of different stacking aren't told apart. Wavenumbers are with the slab held still, so by the reduced mass the stretch of a bond to one of its atoms is too low, by up to about half where that atom is much the lighter. The layer is held still too, so the stretch of a heavy atom's bond to one of its light atoms can be several times too low. The layer's copies are spectators, and whatever the equation names is added to them. Every structure has that same count, which stay whole on the slab but are arranged anew, and its energy is taken against the layer alone, as its own search arranged it, which needn't be the lowest way. What is added can squeeze the spectators into the rest of a small cell, which can cost more than on a wide face at this coverage. Only a metal atom that is added, bare or in a complex, may bond to spectators, and not if one of its ligands is their like. Any other bond to one counts as another species, and so as another step. Whether such a layer would form, or last at a process's temperature, isn't tested here. Each reactant and product is at its lowest found, in a cell of its own with the whole layer. But NbBr5* was sought by landing the free molecule, so a lower form may lie behind a barrier. A path may pass through such a form, and the values still count from the given one.", "the_layer_alone_in_rev-vdW-DF2": {"copies_by_their_bonds": {"H to 1 Nb and 1 Si": 12, "H to 1 Si": 3}}, "search": "The learned potential PET-MAD began 18 scans and 40 guesses with the bonds half made, tried tops in 96 further arrangements of the spectators, and refined the lowest. A further search put DFT's top on the clean face among the spectators. DFT tried only the lowest few paths, and a lower one may exist. Moves between sites, of the spectators too, are taken to be faster than the step.", "known_errors": ["Against 15 barriers of small molecules on Ru, Rh, Ir and NiAl, derived from measurements (three are those of functionals that match molecular beams, one of them RPBE), the mean absolute error was 0.41 eV (46% of the mean size) in rev-vdW-DF2, 0.50 (55%) in r²SCAN+rVV10, 0.35 (39%) in optB88-vdW and 0.16 (18%) in RPBE. On average rev-vdW-DF2 put the 7 from the gas 0.56 eV (77%) too low, the 5 splittings on the surface 0.29 eV (31%) too low and the 3 recombinations 0.28 eV (22%) too high. In rev-vdW-DF2, 29 differences between them of over 0.2 eV (0.87 on average) were 58% off, and 86% had the right sign. So rev-vdW-DF2 missed our pass mark (0.2 eV and 25%, with differences under 50% off and 85% right in sign). RPBE met it. Trends between faces are barely tested. No measured case had a halogen, a precursor or a large ligand, or was on Mo or a silicide.", "In all 26 whole reactions that were checked against tabulated enthalpies (of metal halides, carbonyls and RuO₄), all four methods put the way from the gaseous precursor to the film too far uphill, by a mean 1.6 to 1.9 eV a molecule (47% to 57% of the mean size). Their spread doesn't show this error, and how it's shared among the steps is unknown.", "That check is of clean faces. Among spectators only two values were checked, water's binding among O on Ru and CO's barrier to burning among O on Rh (with 0.44 of a layer, against the measured 0.5), and the mean absolute error was 0.18 eV (20% of the mean size) in rev-vdW-DF2, 0.33 (37%) in r²SCAN+rVV10, 0.18 (21%) in optB88-vdW and 0.27 (30%) in RPBE. These are too few for a pass.", "A lower arrangement may exist. A fragment that is no step's reactant has seldom had such a start.", "Of 161 random states and tops on covered faces, a search twice as long from another seed found one lower by over 0.1 eV for 29 (18%), by 1.12 eV at most, and only a higher one for 25. It found one for 1 of the 2 that had none.", "In 14 random cases with no spin in the narrower cells, VASP's r²SCAN+rVV10 gave the saddles' heights over their two ends within 0.008 eV of this program's on average (1.0% of their mean size), and 0.04 eV at worst."], "outcome": "The top is a saddle that was converged on DFT's forces, with a negative curvature along its mode. DFT relaxations from its two sides gave the structures before and after it. Those could stop at 0.05 eV/Å, so either may be a shelf and no true minimum.", "top_above_the_reactants_eV": {"covered": {"rev-vdW-DF2": 0.12, "r²SCAN+rVV10": 0.12, "optB88-vdW": 0.12, "RPBE": 0.12, "range": "0.00 eV, 0% of their mean size (0.00 eV without RPBE)"}, "clean": {"rev-vdW-DF2": 0.13, "r²SCAN+rVV10": 0.11, "optB88-vdW": 0.13, "RPBE": 0.12}}, "top_above_the_free_molecule_eV": {"covered": {"rev-vdW-DF2": -1.4, "r²SCAN+rVV10": -1.38, "optB88-vdW": -1.26, "RPBE": 0.54, "range": "1.94 eV, 169% of their mean size (0.14 eV without RPBE)", "signs": "differ, but only by RPBE's"}, "clean": {"rev-vdW-DF2": -2.76, "r²SCAN+rVV10": -2.86, "optB88-vdW": -2.61, "RPBE": -0.96}}, "rise_of_the_top_from_the_clean_face_eV": {"rev-vdW-DF2": 1.36, "r²SCAN+rVV10": 1.48, "optB88-vdW": 1.34, "RPBE": 1.5, "range": "0.16 eV, 11% of their mean size (0.14 eV without RPBE)", "signs": "agree"}, "entrance": "PET-MAD pressed the molecule through the layer onto the slab and lifted it off in several ways, and DFT relaxed only the highest point of the lowest one or two, with the height of its centre held and springs that keep its bonds from stretching far, which can raise it. A point whose layer then moved by over 0.8 Å is passed over, so the easiest way in may be lower. It lay 3.7 Å from the slab, and at -0.42 eV against the free molecule in rev-vdW-DF2. So no clear barrier over the gas was seen, but the potential may hide one further in. The layer moved by up to 0.3 Å in that relaxation, so a point further in may lie higher.", "rates": {"about": "By transition-state theory, at kT/h over the highest in free energy of the top and the two sides, with no tunnelling, diffusion or count of equivalent paths. Where two fragments meet, a constant is per site, and is to be multiplied by both coverages. The adsorbate's atoms vibrate harmonically on a rigid slab, with imaginary modes and those under 50 cm⁻¹ raised to that, which understates the entropy of what is loosely bound. They leave out the layer's own vibrations and the entropy of its arrangements. The products apart have no energy here, so no rise to them is counted.", "°C": [200, 300, 400], "forward": {"rev-vdW-DF2_zero_point_change_to_the_top_eV": -0.01, "rev-vdW-DF2_prefactor_over_the_top_at_300_°C_per_s": "4.9e+12", "log10_rate_constant_per_s": {"rev-vdW-DF2": [11.5, 11.7, 11.9], "r²SCAN+rVV10": [11.5, 11.7, 11.9], "optB88-vdW": [11.6, 11.8, 11.9], "RPBE": [11.5, 11.8, 11.9], "range": [0.1, 0.1, 0.0], "range_without_RPBE": [0.1, 0.1, 0.0]}}, "from_the_gas": {"about": "Of an ideal gas that is trapped at every collision, and then either leaves or takes this step, on 15 sites a nm². It assumes a free way to where the path begins, which may be a ready hole in the layer, so the real chance may be orders of magnitude lower.", "collisions_per_site_and_s_at_10_Pa": [3600.0, 3300.0, 3100.0], "log10_chance_per_collision_if_the_way_in_is_free": {"rev-vdW-DF2": [0.0, 0.0, 0.0], "r²SCAN+rVV10": [0.0, 0.0, 0.0], "optB88-vdW": [0.0, 0.0, 0.0], "RPBE": [-12.0, -10.8, -9.9], "range": [12.0, 10.8, 9.9], "range_without_RPBE": [0.0, 0.0, 0.0]}}}, "in_rev-vdW-DF2": {"apart": {"NbBr5*": "Nb to 2 Nb and 5 Si; Br to 1 Si (×2); Br to 1 Nb (×2)"}, "along_the_path": {"before": {"eV_against_the_top_on_the_structures_mesh": -0.12, "parting_Nb1–Br6_Å": 2.7, "bonded": "Nb to 2 Nb and 5 Si; Br to 1 Si (×2); Br to 1 Nb (×2)"}, "top": {"eV_against_the_top_on_the_structures_mesh": 0.0, "parting_Nb1–Br6_Å": 3.06, "bonded": "Nb to 2 Nb and 5 Si; Br to 1 Si (×2); Br to 1 Nb (×2)"}, "after": {"eV_against_the_top_on_the_structures_mesh": -1.03, "parting_Nb1–Br6_Å": 4.12, "bonded": "Nb to 2 Nb and 5 Si; Br to 1 Si (×2); Br to 1 Nb; Br to 1 Nb and 1 Si"}}, "at_the_top": {"bonds_to_the_slab_Å": {"Nb1–Si(s)": [2.5, 2.9, 3.0, 3.07, 3.15], "Nb1–Nb(s)": [3.33, 3.38], "Br2–Si(s)": [2.35], "Br3–Nb(s)": [2.69], "Br5–Si(s)": [2.37], "Br6–Nb(s)": [2.66]}, "own_bonds_Å": {"Nb1–Br2": 2.86, "Nb1–Br3": 2.76, "Nb1–Br4": 2.6, "Nb1–Br5": 2.84, "Nb1–Br6": 3.06}, "bader_charge_e": -1.22, "bader_charges_e": {"Nb1": 1.31, "Br2": -0.56, "Br3": -0.46, "Br4": -0.5, "Br5": -0.55, "Br6": -0.45}, "work_function_eV": {"the_layer_alone": 4.55, "with_it": 5.12}, "wavenumbers_cm-1": "109i 47 49 58 64 83 87 89 98 107 114 149 158 160 165 182 191 209", "to_the_nearest_spectators_Å": ["Br3–H(l) 2.77", "Br6–H(l) 3.08", "Br2–H(l) 3.22"], "structure_Å": "Nb1 0.00 0.00 1.23; Br2 2.66 0.25 2.26; Br3 0.17 2.70 1.77; Br4 -0.44 0.17 3.79; Br5 0.18 -2.69 2.12; Br6 -2.87 -0.97 1.69; Si(s) 0.00 -0.07 -1.76; Nb(s) 0.85 2.49 -0.82; Nb(s) -2.37 -1.10 -0.92; Si(s) 1.73 -1.61 -0.84; Si(s) 2.52 0.62 -0.06; Si(s) -0.46 -2.70 -0.17; Si(s) -1.58 1.31 -0.18; H(l) 2.43 2.27 0.23; H(l) -4.72 1.03 0.25; H(l) 4.40 -1.37 0.08"}}, "notes": ["In RPBE the reactant lies above the free molecule at this structure, so barriers and rates from that state mean little there."], "doubts": ["Some of these results are doubtful; see the notes after them."], "notes_on_the_results": {"doubts": ["NbBr5*, with the layer, moves an atom of the slab by about 1.34 Å, so it doesn't simply lie on the face as that was cut.", "On PET-MAD 8 of 56 starts of NbBr5* broke up, so it may split where it reaches the slab, as most of those starts put it in a ready hole in the layer. Its state is only the lowest that stayed whole.", "In rev-vdW-DF2 1 of 5 starts of NbBr5* on the clean face didn't stay as they were. The lowest of those became NbBr3* + 2 Br*, 0.40 eV below the given state, which may be short-lived.", "On PET-MAD 44 of 112 starts of NbBr5* on the clean face broke up, so it may split as it lands. Its state is only the lowest that stayed whole.", "The top, with the layer, moves an atom of the slab by about 1.34 Å, so it doesn't simply lie on the face as that was cut."]}, "run_times": ["a search for a fragment's layers with the learned potential PET-MAD (123 atoms): 2,771 s on 16 vCPUs (AMD EPYC).", "anneals by molecular dynamics, and relaxations with a learned potential, and not DFT (102 atoms): 114 s on one shared H100.", "relaxations with a learned potential, and not DFT (102 atoms): 1 s on one shared H100.", "rev-vdW-DF2 relaxation of a slab in our DFT code, 5 runs (102 atoms): 50 to 209 s each on 16 vCPUs (AMD EPYC, Intel Xeon).", "rev-vdW-DF2 single point on a slab in our DFT code, with a search for lower electronic states, 4 runs (102 to 108 atoms): 20 to 498 s each on 16 vCPUs (AMD EPYC, Intel Xeon).", "a search for a fragment's poses with the learned potential PET-MAD (93 atoms): 1,424 s on 16 vCPUs (Intel Xeon).", "a search for a step's saddles with the learned potential PET-MAD, 3 runs (93 to 108 atoms): 998 to 1,862 s each on 16 vCPUs (AMD EPYC, Intel Xeon).", "a search for a fragment's poses among spectators with the learned potential PET-MAD (108 atoms): 980 s on 16 vCPUs (Intel Xeon).", "rev-vdW-DF2 search for a saddle and its ends in our DFT code, with the learned potential PET-MAD choosing the steps, 3 runs (108 atoms): 909 to 1,814 s each on 16 vCPUs (Intel Xeon).", "r²SCAN+rVV10 single point on a slab in our DFT code, with a search for lower electronic states, 2 runs (102 to 108 atoms): 203 to 295 s each on 16 vCPUs (AMD EPYC, Intel Xeon).", "optB88-vdW single point on a slab in our DFT code, with a search for lower electronic states, 2 runs (102 to 108 atoms): 44 to 119 s each on 16 vCPUs (AMD EPYC, Intel Xeon).", "RPBE single point on a slab in our DFT code, with a search for lower electronic states, 2 runs (102 to 108 atoms): 34 to 47 s each on 16 vCPUs (AMD EPYC).", "rev-vdW-DF2 force constants of an adsorbate by finite differences in our DFT code (108 atoms): 410 s on 16 vCPUs (AMD EPYC)."]}